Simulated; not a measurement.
{"formula": "Ni2PtS6", "space_group": "C2/m", "property": "phonon spectrum", "method": {"name": "harmonic phonons by finite displacements in r²SCAN+rVV10", "program": "The DFT code for the forces and phonopy 4.13 for the interpolation, with our own scripts for the force constants and sums", "known_error": "In our tests of r²SCAN on insulators without moments, the highest optical frequency at Γ, without any longitudinal shift, was typically 1.3% from the measured one (91 crystals) and the entropy at 298 K 1.2% (62), with nine in ten within about 6 and 4%, but one soft polar mode was 30% too low."}, "notes": ["The force constants are from frozen waves at 6 distinct wavevectors, on a superlattice that is at least 6 Å across. The softest waves were calculated again with more k-points.", "The band gap in r²SCAN+rVV10 is too small for Born charges, so the LO–TO splitting is left out near Γ, and the top of each band of modes may be too low. So may the highest frequency, and any gap between the bands may be too wide or not be real.", "The sums over the modes are given whether or not the crystal survives to each temperature, and leave out anharmonicity and thermal expansion.", "An instability between the calculated wavevectors could be missed, as could a weak one to a uniform strain.", "The Debye temperature is that of a Debye spectrum with the same mean frequency, and can lie far from the usual one, which rests on the sound waves.", "The dispersion's lines are in the reciprocal axes of the conventional cell, and run from Γ up to the wave that doubles the primitive cell. A point with * is interpolated, which is least sure for the lowest branches, and can make a real mode imaginary. On a superlattice under 10 Å across, a low mode with * can be off by half or more, as one was in our test of HfVGe. Without the LO–TO splitting, its longitudinal modes may be too low at ζ = 0, and any interpolated point is less sure.", "Wavevectors q are in the reciprocal axes of the conventional cell.", "The values leave out spin–orbit coupling."], "caution": "Some of these results are doubtful; see the notes after them.", "values": {"has_imaginary_modes": false, "highest_frequency_cm-1": 382, "optical_frequencies_at_gamma_cm-1": [91, 113, 118, 126, 185, 207, 264, 266, 276, 285, 309, 316, 320, 323, 323, 326, 327, 329, 337, 345, 358, 359, 368, 378], "frequencies_at_zone_boundary_cm-1": {"q = (1, 0, 1/2)": [22, 23, 50, 91, 110, 121, 132, 184, 204, 265, 266, 278, 286, 309, 320, 320, 322, 324, 326, 328, 333, 337, 347, 359, 360, 368, 382], "q = (0, 0, 1/2)": [32, 44, 58, 74, 96, 125, 144, 146, 238, 254, 261, 273, 292, 306, 313, 315, 322, 322, 326, 331, 331, 341, 349, 353, 368, 371, 371], "q = (1, 0, 0)": [48, 57, 61, 79, 97, 123, 137, 151, 239, 254, 257, 274, 294, 307, 313, 318, 319, 322, 328, 328, 336, 344, 348, 351, 366, 369, 374], "q = (1/2, 1/2, 1/2)": [98, 128, 136, 153, 167, 185, 206, 226, 236, 253, 257, 262, 276, 301, 306, 311, 314, 316, 320, 325, 327, 333, 347, 350, 358, 370, 371], "q = (1/2, 1/2, 0)": [99, 129, 141, 147, 168, 185, 207, 223, 240, 251, 257, 262, 277, 301, 307, 309, 311, 315, 320, 324, 329, 336, 345, 348, 360, 368, 370]}, "dispersion_cm-1": {"(ζ, 0, 0)": {"ζ = 0": [0, 0, 0, 91, 113, 118, 126, 185, 207, 264, 266, 276, 285, 309, 316, 320, 323, 323, 326, 327, 329, 337, 345, 358, 359, 368, 378], "ζ = 1/2*": [31, 36, 59, 71, 99, 130, 142, 156, 226, 258, 268, 271, 290, 307, 314, 318, 321, 325, 326, 328, 332, 341, 344, 354, 363, 368, 376], "ζ = 1": [48, 57, 61, 79, 97, 123, 137, 151, 239, 254, 257, 274, 294, 307, 313, 318, 319, 322, 328, 328, 336, 344, 348, 351, 366, 369, 374]}, "(0, ζ, 0)": {"ζ = 0": [0, 0, 0, 91, 113, 118, 126, 185, 207, 264, 266, 276, 285, 309, 316, 320, 323, 323, 326, 327, 329, 337, 345, 358, 359, 368, 378], "ζ = 1/2*": [99, 130, 140, 148, 165, 190, 202, 231, 231, 254, 257, 261, 277, 301, 307, 310, 313, 315, 320, 326, 327, 334, 346, 347, 361, 367, 370], "ζ = 1": [48, 57, 61, 79, 97, 123, 137, 151, 239, 254, 257, 274, 294, 307, 313, 318, 319, 322, 328, 328, 336, 344, 348, 351, 366, 369, 374]}, "(0, 0, ζ)": {"ζ = 0": [0, 0, 0, 91, 113, 118, 126, 185, 207, 264, 266, 276, 285, 309, 316, 320, 323, 323, 326, 327, 329, 337, 345, 358, 359, 368, 378], "ζ = 1/4*": [14, 33, 56, 68, 97, 132, 140, 157, 225, 257, 270, 271, 289, 308, 313, 318, 322, 324, 325, 330, 330, 342, 343, 355, 365, 368, 375], "ζ = 1/2": [32, 44, 58, 74, 96, 125, 144, 146, 238, 254, 261, 273, 292, 306, 313, 315, 322, 322, 326, 331, 331, 341, 349, 353, 368, 371, 371]}}, "density_of_states": {"bin_width_cm-1": 20, "percent_of_modes": [0, 1, 2, 2, 4, 3, 5, 5, 3, 3, 2, 4, 4, 9, 2, 17, 13, 12, 9, 0]}, "mean_frequency_cm-1": 260, "mean_frequency_by_element_cm-1": {"Ni": 259, "Pt": 153, "S": 278}, "debye_temperature_of_the_mean_frequency_K": 499, "widest_gap_cm-1": 7, "branch_groups": [{"branches": 9, "range_cm-1": [0, 240], "kinetic_energy_percent": {"S": 43, "Ni": 30, "Pt": 28}}, {"branches": 18, "range_cm-1": [247, 382], "kinetic_energy_percent": {"S": 79, "Ni": 18}}], "zero_point_energy_meV_per_atom": 48.4, "vibrational_free_energy_meV_per_atom": {"50 K": 48, "100 K": 46, "200 K": 35, "298 K": 15, "600 K": -86, "1000 K": -279}, "vibrational_entropy_J_per_K_mol_atoms": {"50 K": 1.6, "100 K": 5.7, "200 K": 15.5, "298 K": 23.6, "600 K": 39.7, "1000 K": 52.2}, "isochoric_heat_capacity_J_per_K_mol_atoms": {"50 K": 3.1, "100 K": 9.6, "200 K": 18.5, "298 K": 21.6, "600 K": 24.1, "1000 K": 24.6}, "isochoric_specific_heat_at_298_K_J_per_g_K": 0.386, "mean_on_site_force_constant_N_per_m": {"Ni": 269, "Pt": 359, "S": 158}, "rms_displacement_along_one_axis_at_298_K_Å": {"Ni": 0.079, "Pt": 0.074, "S": 0.087}, "rms_displacement_along_one_axis_at_0_K_Å": {"Ni": 0.039, "Pt": 0.029, "S": 0.048}, "rms_displacement_by_axis_at_298_K_Å": {"Ni": {"a": 0.095, "b": 0.07, "c": 0.08}, "Pt": {"a": 0.09, "b": 0.062, "c": 0.079}, "S": {"a": 0.097, "b": 0.082, "c": 0.09}}}, "structure": {"cell": {"a": 11.087, "b": 3.383, "c": 9.53, "beta": 114.74}, "sites": [["Ni", "4i", 0.3306, 0, 0.662], ["Pt", "2a", 0, 0, 0], ["S", "4i", 0.019, 0, 0.2577], ["S", "4i", 0.3168, 0, 0.421], ["S", "4i", 0.3366, 0, 0.903]], "relaxed_in": "r²SCAN+rVV10", "starting_structure": "a calculated one from the Alexandria database"}, "ground_state": {"method": "r²SCAN+rVV10", "program": "dft", "energy_above_hull_meV_per_atom": 97, "magnetic_order": "none"}, "notes_on_the_results": {"notes": ["With so small a gap the electrons are smeared by 0.15 eV, as a metal's are, which can put some of them across it.", "The zone's boundary is listed only where a wave doubles the cell. The softest mode there has 40% of its kinetic energy on Pt, 37% on S and 23% on Ni, and moves the atoms mostly along b.", "The displacements are rough, since they rest on long waves that slide layers, chains or molecules past one another.", "The remaining notes are on the crystal's structure and ground state.", "In r²SCAN+rVV10, a gap as narrow as this crystal's is often half the real one, or less."]}, "run_times": {"this_property": ["r²SCAN+rVV10 single point, 92 runs: from 5 s (9 atoms, 432 k-points) to 87 s (18 atoms, 504 k-points) on 16 vCPUs, summing to 46 min.", "phonopy, phonon spectrum and thermal properties from given force constants (9 atoms): 3 s on 4 vCPUs (AMD EPYC).", "phonopy, phonon density of states from given force constants (9 atoms): 3 s on 4 vCPUs (AMD EPYC).", "phonopy, phonon dispersion from given force constants (9 atoms): 2 s on 4 vCPUs (AMD EPYC).", "Together these used 12 vCPU-hours."]}}